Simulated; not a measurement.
{"material": "amorphous Zn₄₆In₂₆Sn₁₅Ga₁₃ oxide", "nominal_atomic_percent": {"Ga": 5.54, "In": 11.09, "O": 57.36, "Sn": 6.4, "Zn": 19.62}, "how_its_cells_were_made": "The learned potential PET-MAD-S 1.6 cooled 6 melts of about 100 atoms (starting temperature 2800 to 3200 K) at 63 to 71 K/ps, with its pressure corrected to DFT's, to 45% of their starting temperature, and then to 300 K in a few ps. VASP, in r²SCAN+rVV10 without spin, then relaxed each glass's atoms and volume at 0 K. Springs kept the hot anions from pairing. So fast a quench leaves more disorder than a real glass has, and the composition may really crystallise or unmix.", "cell": "Number 3 of 6. One cell's values scatter about the glass's.", "atoms_in_the_cell": {"Ga": 6, "In": 10, "O": 55, "Sn": 6, "Zn": 19}, "structure": {"method": "A learned potential's quench, last relaxed in r²SCAN+rVV10 by our DFT code.", "cubic_cell_side_angstrom": 10.62, "positions_angstrom": {"Ga": [[8.97, 0.2, 3.82], [10.08, 2.92, 5.71], [0.11, 0.49, 0.57], [7.67, 4.9, 5.73], [6.45, 9.63, 5.85], [2.9, 6.94, 8.0]], "In": [[3.71, 8.93, 0.06], [1.04, 6.72, 10.55], [6.15, 6.3, 8.5], [6.02, 2.92, 9.87], [9.2, 8.28, 1.81], [8.32, 2.16, 1.49], [3.17, 1.45, 0.22], [0.57, 9.23, 8.53], [1.68, 0.35, 5.32], [4.96, 6.71, 5.3]], "O": [[3.2, 4.86, 4.17], [8.83, 5.77, 4.61], [9.92, 4.49, 9.68], [2.46, 5.64, 9.23], [7.47, 2.22, 8.36], [0.02, 4.52, 6.74], [2.93, 3.99, 6.55], [6.72, 7.85, 5.6], [10.25, 1.82, 7.3], [1.88, 6.86, 6.45], [5.08, 10.09, 4.71], [9.29, 8.95, 3.79], [5.23, 1.83, 6.12], [6.12, 10.19, 7.6], [7.85, 5.62, 7.44], [4.73, 5.78, 1.68], [3.07, 10.36, 1.55], [6.9, 1.11, 0.12], [9.77, 1.96, 10.44], [5.11, 4.72, 9.23], [1.06, 6.42, 3.88], [8.26, 3.16, 5.53], [9.77, 3.8, 1.86], [0.5, 3.76, 4.34], [5.28, 8.96, 1.73], [2.78, 1.91, 4.44], [0.42, 9.48, 6.42], [4.38, 2.35, 8.67], [7.51, 6.96, 2.46], [3.87, 7.49, 3.82], [10.29, 7.32, 8.98], [0.18, 9.18, 0.77], [1.17, 0.26, 9.66], [7.7, 8.94, 0.48], [2.31, 8.27, 9.15], [7.93, 0.17, 5.56], [1.91, 4.94, 1.19], [4.21, 0.01, 9.65], [2.55, 0.55, 7.18], [1.36, 1.9, 1.42], [1.92, 2.92, 9.61], [4.58, 7.06, 7.3], [8.98, 9.79, 8.52], [5.38, 2.89, 3.57], [10.4, 1.22, 4.67], [10.05, 6.44, 1.31], [7.32, 0.79, 2.94], [7.16, 3.84, 0.9], [4.37, 3.06, 0.72], [9.66, 0.59, 2.09], [5.78, 4.83, 5.54], [5.07, 7.5, 10.01], [2.4, 7.62, 1.33], [1.94, 9.42, 3.99], [7.53, 6.49, 10.14]], "Sn": [[1.53, 5.1, 5.51], [6.22, 7.29, 1.01], [2.85, 6.17, 2.68], [4.2, 3.31, 5.12], [4.44, 0.66, 7.74], [0.56, 3.51, 0.4]], "Zn": [[1.03, 8.07, 5.07], [5.72, 1.1, 3.97], [1.31, 1.65, 8.29], [1.27, 2.35, 3.27], [3.77, 4.95, 0.09], [8.07, 7.49, 4.31], [10.05, 5.27, 3.16], [9.45, 0.0, 6.75], [9.26, 2.82, 8.74], [7.51, 0.29, 9.1], [8.63, 5.18, 0.55], [7.12, 1.96, 6.47], [5.54, 3.98, 2.06], [4.01, 9.37, 3.25], [6.57, 10.33, 1.38], [9.75, 5.66, 8.02], [1.53, 9.3, 2.14], [3.29, 3.93, 8.42], [8.55, 8.12, 9.52]]}}, "density": {"method": "The volume that VASP's r²SCAN+rVV10 gave after the learned potential's quench.", "known_error": "It was 4% from the measured density (root mean square) in 45 oxide glasses and dense films.", "g_per_cm3": 6.1}, "thermal_conductivity": {"method": "Calculated by the harmonic theory of Allen and Feldman, in r²SCAN+rVV10 without spin, by our plane-wave PAW DFT code. That relaxed the cell's atoms again at its volume, to 0.003 eV/Å, and found its force constants by perturbation theory, at 500 eV and Γ. They were interpolated to 4×4×4 wavevectors, with the long-ranged forces of the Born charges. A mode's diffusivity sums its couplings to the others by the heat flux, and we gave that sum's delta function a Gaussian's standard deviation of 1 meV, which is four spacings of the lower half of the modes. The modes have Bose–Einstein statistics, and the structure is frozen at every temperature. Anharmonicity, the long free paths of sound waves, any electrons' heat and a film's interfaces are left out.", "known_error": "It usually reads low, and it failed its check on films. For about 55 bulk oxide glasses at room temperature, it gave a median 0.8 of the measured value, and 0.65 to 1.1 for eight in ten. About a quarter of those were measured as diffusivities, which we multiplied by our own heat capacities. For 19 oxide and nitride films the median was 0.8 too, but that range was 0.5 to 1.6, and it predicted the changes between one laboratory's films no better than assuming none. In–Zn and In–Ga–Zn oxides read 0.45 to 0.75, and no oxide of Hf or Zr could be checked. Other temperatures are nearly unchecked, and the cold values can be much lower still, as Si₃N₄'s was at 100 K.", "at_300_k_w_per_m_k": 0.8, "along_x_y_and_z_at_300_k_w_per_m_k": [0.806, 0.791, 0.802], "by_temperature_w_per_m_k": {"100 K": 0.453, "150 K": 0.594, "200 K": 0.69, "250 K": 0.755, "300 K": 0.8, "400 K": 0.854, "500 K": 0.883, "600 K": 0.9}}, "dielectric_response": {"method": "Perturbation theory in r²SCAN+rVV10 by our DFT code, on a shifted 2×2×2 mesh, with the ions' part from the harmonic modes at Γ. One soft mode can dominate that part in a cell.", "known_error": "These weren't themselves checked against measurements. In 356 oxide cells both constants were a median 2% above those of a method in VASP, whose static constant erred by about 25% against measured oxides. That one was 1.6 to 1.8 times too high for five of nine films with much La or Zr, and only 0.4 to 0.6 of the four highest measured constants, those of Nb₂O₅, SrTa₂O₆, LaLuO₃ and a bismuth borate.", "electronic_dielectric_constant": 4.19, "static_dielectric_constant": 13.3, "mean_born_charges_e": {"Ga": 2.94, "In": 3.19, "O": -2.07, "Sn": 3.95, "Zn": 2.15}}, "run_times": ["r²SCAN+rVV10 relaxation, perturbation theory with a field and Allen–Feldman sums in our DFT code (96 atoms): 536 s on 16 vCPUs (AMD EPYC)."]}